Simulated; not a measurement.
{"formula": "LiH", "space_group": "Fm-3m", "property": "the gap's shift by zero-point motion and by warming, and its slope", "method": {"name": "the gap with temperature, starting from the crystal as relaxed in r²SCAN", "program": "VASP 6.6.1; our DFT code; the learned potential PET-OMAD; the learned potential PET-MAD", "settings": {"functional": "r2SCAN"}, "run_in": "r²SCAN", "by_quantity": ["band gap: r²SCAN's gap plus its shift to 300 K, by r²SCAN's harmonic phonons, and in part a learned potential's expansion of a structure that it relaxed and DFT didn't", "slope of the gap with temperature, zero-point shift of the gap: r²SCAN's harmonic phonons, and in part a learned potential's expansion of a structure that it relaxed and DFT didn't"], "in_general": "Second-order perturbation theory (Allen, Heine and Cardona, non-adiabatic) shifts the ground state's band edges by PBEsol's or r²SCAN's harmonic phonons, corrected for long polar waves. Thermal expansion comes from a learned potential, which relaxes the crystal itself, and its effect from the ground state's method. Anharmonicity, spin–orbit coupling and excitons are omitted. PBE's zero-point shifts mostly lie within 25% of measured ones (Miglio and others, 2020), and slopes are usually too gentle. A run that names no functional takes r²SCAN where the tool allows that for the crystal, and otherwise PBEsol. In our tests on 15 crystals, r²SCAN's zero-point shifts were 40% over measured ones at the median. PBEsol's shifts are ABINIT's or Quantum ESPRESSO 7.5's, with our own pseudopotentials. r²SCAN's are VASP's, from displaced supercells. Our scripts join the sums and work out α, the expansion, supercells' force constants and, outside ABINIT, the longest waves."}, "caution": "Some of these results are doubtful; see the notes after them.", "values": {"zero-point_shift_of_the_gap_with_r²SCAN's_phonons_in_meV": -449, "shift_of_the_gap_at_300_K_from_the_static_crystal's_with_r²SCAN's_phonons_in_meV": -452, "change_of_the_gap_with_temperature_near_300_K_with_r²SCAN's_phonons_in_meV/K": -0.04, "change_of_the_gap_with_temperature_near_300_K_at_a_fixed_lattice_with_r²SCAN's_phonons_in_meV/K": -0.077, "zero-point_shift_of_the_gap_at_a_fixed_lattice_with_r²SCAN's_phonons_in_meV": -480, "shift_of_the_gap_at_300_K_at_a_fixed_lattice_with_r²SCAN's_phonons_in_meV": -488, "band_gap_at_300_K_with_r²SCAN's_phonons_in_eV": 3.18, "Fröhlich_coupling_α_of_the_more_strongly_coupled_carrier_with_r²SCAN's_phonons": 1.7}, "structure": {"cell": {"a": 4.006}, "sites": [["Li", "4a", 0, 0, 0], ["H", "4b", 0.5, 0.5, 0.5]], "relaxed_in": "r²SCAN", "starting_structure": "a measured one, of the deuterated compound, from the Crystallography Open Database"}, "notes_on_the_results": {"notes": ["The gap with temperature, by the non-adiabatic theory of Allen, Heine and Cardona in VASP, with r²SCAN's electrons and harmonic phonons in the ground state's own cell. Between the ground state's band edges this calculation has a gap of 3.63 eV.", "At a fixed lattice, zero-point motion moves the valence edge (at X) by +284 meV and the conduction edge (at X) by −196, and so the gap by −480. At 300 K these are +284, −204 and −488 meV.", "For comparison, the long-range field of polar phonons alone would bind a hole by 235 meV (α = 1.7, with ⟨√m⟩² = 0.92 electron masses), and an electron by 160 meV (α = 1.1, with ⟨√m⟩² = 0.43 electron masses). That is Fröhlich's αħω, with ε∞ = 3.9, ε₀ = 12.5 and a mean polar phonon of 141 meV. The Born charges and ε∞ are by perturbation theory in our DFT code, with r²SCAN.", "The phonons' mean energy is 78 meV. The atoms' root mean square displacements along one axis at 0 and 300 K are, in pm: H 14.0 and 14.9; Li 8.7 and 11.6.", "The thermal expansion is by the quasi-harmonic approximation to first order, in the learned potential PET-OMAD, on a structure that the potential relaxed and DFT didn't. Put on the ground state's own cell, it changes the volume by +5.37% at 0 K and +6.50% at 300 K. In r²SCAN that moves the gap by +30 and +36 meV, with a slope of +0.037 meV/K near 300 K. A second learned potential, PET-MAD, gives its own expansion, likewise of a structure that it relaxed, by which the gap in r²SCAN moves by +33 and +40 meV, with a slope of +0.043 meV/K. Such potentials' expansions are typically 10 to 20% off measurement.", "In all, the gap lies −449 meV from the static crystal's at 0 K, and −452 meV at 300 K. Near 300 K it changes by −0.040 meV/K: −0.077 by vibrations and +0.037 by expansion. With r²SCAN's static gap of 3.63 eV, that leaves 3.18 eV at 300 K.", "The phonons were calculated in one supercell, of 54 atoms and with one wave vector for its electrons, and interpolated to a mesh of 40×40×40, with a correction for longer polar waves. Halving that mesh moves the shifts at 0 and 300 K by 3 and 3 meV, and the slope by 0.01 meV/K. The sum's broadening, of 20 meV, makes the polar phonons' part of the slope a tenth or two too steep."], "on_the_method": {"caveats": ["A second learned potential, PET-MAD, gives its own expansion, likewise of a structure that it relaxed, by which the gap in r²SCAN moves by +33 and +40 meV, with a slope of +0.043 meV/K. Such potentials' expansions are typically 10 to 20% off measurement."]}}, "run_times": {"this_calculation": ["Our DFT code, r²SCAN single point, 8 runs (2 atoms): from 1 s (8×8×8 k-mesh) to 2 s (13×13×13 k-mesh) on 4 vCPUs (Intel Xeon), summing to 9 s.", "Our DFT code, r²SCAN DFPT permittivity and Born charges with their ground state (2 atoms, 8×8×8 k-mesh, 10×10×10 k-mesh for the field's response in a reduced basis): 4 s on 4 vCPUs (Intel Xeon).", "The learned potential PET-OMAD, relaxation, and quasi-harmonic phonons in supercells (2-atom unit cell): 25 s on 4 vCPUs (AMD EPYC).", "Our DFT code, r²SCAN single point with band energies, 7 runs (2 atoms, 8×8×8 k-mesh, bands at 52 k-points): 1 s each on 4 vCPUs (Intel Xeon), summing to 7 s.", "The learned potential PET-MAD, relaxation, and quasi-harmonic phonons in supercells (2-atom unit cell): 30 s on 4 vCPUs (AMD EPYC)."]}}